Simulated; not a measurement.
{"material": "amorphous In₇₃Ga₁₀Zn₉Sn₈ oxide", "family": "amorphous oxide semiconductors", "design": {"base": "In", "second": "Ga", "second_percent": 10, "third": "Sn", "third_percent": 8, "fourth": "Zn", "fourth_percent": 9}, "nominal_atomic_percent": {"Ga": 4.01, "In": 29.26, "O": 59.92, "Sn": 3.21, "Zn": 3.61}, "method": "One cell of this glass, which learned potentials quenched from the melt and DFT then relaxed. One cell's values scatter about the glass's. Springs kept the hot anions from pairing. So fast a quench leaves more disorder than a real glass has, and the composition may really crystallise or unmix. VASP then calculated the cells in r²SCAN+rVV10 at one k-point, without spin. A cell counts as relaxed if no force is over 0.15 eV/Å. A learned potential proposes how the ions follow a strain or a field, and directions in which it slides are pinned. That can leave one cell's modulus a fifth too high. The moduli are Voigt's averages, an upper bound. Neighbours are counted within 1.32 times the cation's usual distance to its three nearest anions, and their means are over the cations. The mean bond length averages each kind of bond's median. The formation energy is from the elements' crystals and molecules, whose runs had their own cutoff and k-meshes, with no correction. The electrons' responses are plain r²SCAN's. The spectrum is of independent electrons on a finer mesh, with the empty bands raised by HSE06's shift. Tauc's line is fitted where α is 30,000 to 200,000 per cm, and no gap is given where it ends well below the cells' lowest transitions. The index is at 633 nm, from ε∞ in a finite field, with that spectrum's dispersion.", "check_against_measurements": {"summary": "Against measurements on dense films and bulk glasses of oxides and oxynitrides, this method's mean error, and its root-mean-square error in a change, were: density 1% low and 5% (45 cases); Young's modulus 18% low and 21% (29 cases); index 1% high and 3% (34 cases); dielectric constant κ 3% low and 37% (76 cases); Tauc gap 13% low and 23% (31 cases, and 1 with no value). Over amorphous materials of all sorts, they were 1% high and 2% for 50 bond lengths, and 1% high and 13% for 53 coordination numbers. No formation energy or thermal conductivity was compared.", "properties": {"density": {"bar": "met", "least_change_taken_as_resolved": "12%"}, "Young's modulus": {"bar": "missed, with an error in a change of 21% (23% among films), against a bar of 11% and 64% for predicting no change", "least_change_taken_as_resolved": "26%"}, "refractive index": {"bar": "missed, with an error in a change of 4.1% among films, against a bar of 3.5% and 19% for predicting no change", "least_change_taken_as_resolved": "7%"}, "dielectric constant κ": {"bar": "missed, with an error in a change of 37% (45% among films), against a bar of 15% and 90% for predicting no change", "least_change_taken_as_resolved": "57%"}, "mean bond length": {"bar": "missed, with an error in a change of 2.7% among films, against a bar of 2% and 22% for predicting no change", "least_change_taken_as_resolved": "4%"}, "mean coordination number": {"bar": "missed, with an error in a change of 13% (15% among films), against a bar of 10% and 69% for predicting no change", "least_change_taken_as_resolved": "17%"}}}, "atoms_in_the_cell": {"Ga": 5, "In": 29, "O": 60, "Sn": 3, "Zn": 3}, "density_g_per_cm3": 6.771, "youngs_modulus_gpa": 104.606, "mean_coordination": 5.575, "mean_bond_length_angstrom": 2.122, "formation_energy_ev_per_atom": -1.797, "bulk_modulus_gpa": 121.098, "shear_modulus_gpa": 38.571, "failures": [], "structure_from_the_learned_potential": {"cubic_cell_side_angstrom": 10.864, "positions_angstrom": {"Ga": [[4.319, 6.192, 9.955], [3.383, 9.315, 5.406], [5.844, 6.799, 5.163], [6.674, 3.075, 5.825], [4.008, 0.801, 2.995]], "In": [[3.633, 7.246, 3.007], [3.761, 3.836, 8.017], [1.1, 9.494, 8.06], [9.812, 4.167, 0.641], [2.476, 6.611, 6.172], [4.028, 0.946, 9.807], [0.968, 3.746, 6.255], [9.329, 3.61, 8.368], [1.011, 1.609, 9.505], [6.913, 6.014, 8.044], [8.557, 8.136, 9.981], [6.85, 2.484, 2.75], [10.115, 1.012, 6.627], [1.264, 1.232, 1.962], [6.259, 10.117, 4.437], [6.307, 9.596, 1.322], [3.616, 1.15, 6.54], [8.775, 7.445, 3.283], [3.702, 3.96, 4.212], [8.622, 5.072, 4.961], [1.08, 6.071, 9.347], [6.847, 0.765, 7.897], [0.886, 4.914, 2.924], [3.516, 3.731, 0.831], [9.048, 0.504, 10.12], [3.075, 9.295, 0.361], [6.688, 6.124, 1.524], [8.39, 8.9, 6.75], [0.292, 7.657, 1.119]], "O": [[6.952, 6.286, 3.681], [0.029, 2.262, 5.173], [8.063, 9.936, 8.651], [9.915, 4.815, 6.605], [4.909, 10.239, 10.814], [8.45, 7.108, 1.032], [4.949, 10.582, 8.021], [4.824, 5.642, 8.23], [0.463, 5.616, 1.03], [5.79, 0.348, 2.689], [3.074, 3.127, 6.019], [4.968, 8.446, 4.413], [1.604, 5.157, 4.814], [6.364, 7.615, 9.526], [4.216, 0.088, 4.806], [3.64, 7.877, 9.643], [2.25, 10.418, 9.65], [5.366, 2.703, 1.318], [0.957, 7.473, 7.499], [7.737, 4.059, 1.224], [5.286, 7.767, 1.663], [10.42, 8.633, 2.764], [10.177, 5.077, 9.589], [3.128, 5.079, 2.47], [2.042, 5.089, 7.606], [2.827, 10.59, 2.091], [0.251, 2.597, 7.821], [10.86, 8.009, 9.997], [9.739, 5.536, 3.29], [10.599, 0.151, 8.618], [3.652, 8.227, 6.906], [8.07, 3.095, 4.461], [4.666, 2.979, 9.749], [8.533, 1.322, 2.411], [2.324, 7.777, 1.48], [4.193, 5.996, 4.871], [2.146, 10.439, 6.381], [5.497, 2.901, 4.322], [7.481, 4.333, 9.128], [5.514, 2.26, 7.045], [6.355, 7.762, 6.726], [8.715, 7.198, 8.119], [2.148, 8.21, 4.529], [2.795, 5.141, 10.214], [5.379, 5.192, 0.248], [0.09, 3.082, 2.217], [6.813, 4.995, 6.134], [2.323, 2.046, 0.233], [7.126, 1.493, 9.926], [2.974, 2.322, 2.967], [7.773, 9.354, 3.117], [2.839, 1.879, 8.337], [10.305, 9.799, 6.193], [7.364, 10.601, 6.025], [9.901, 2.446, 10.218], [8.249, 9.834, 0.535], [0.021, 0.239, 3.484], [10.687, 0.102, 0.733], [8.984, 7.313, 5.397], [8.313, 2.145, 7.121]], "Sn": [[5.048, 8.585, 8.305], [6.482, 3.333, 10.548], [9.425, 10.403, 2.231]], "Zn": [[9.792, 2.221, 3.652], [0.577, 9.545, 4.566], [10.171, 6.692, 6.92]]}}, "structure_relaxed_by_dft": {"cubic_cell_side_angstrom": 10.838, "positions_angstrom": {"Ga": [[4.32, 6.185, 9.935], [3.378, 9.292, 5.387], [5.844, 6.763, 5.164], [6.664, 3.063, 5.817], [4.013, 0.821, 2.991]], "In": [[3.633, 7.225, 3.002], [3.746, 3.832, 8.003], [1.098, 9.459, 8.059], [9.789, 4.165, 0.64], [2.472, 6.593, 6.163], [4.019, 0.953, 9.794], [0.963, 3.733, 6.241], [9.302, 3.601, 8.35], [1.0, 1.586, 9.49], [6.901, 6.002, 8.022], [8.543, 8.112, 9.956], [6.839, 2.47, 2.738], [10.084, 1.0, 6.595], [1.267, 1.231, 1.961], [6.247, 10.088, 4.426], [6.295, 9.569, 1.311], [3.588, 1.143, 6.529], [8.76, 7.431, 3.277], [3.695, 3.958, 4.213], [8.611, 5.054, 4.933], [1.082, 6.05, 9.337], [6.818, 0.77, 7.876], [0.904, 4.914, 2.903], [3.506, 3.726, 0.835], [9.018, 0.5, 10.104], [3.064, 9.271, 0.371], [6.675, 6.103, 1.521], [8.362, 8.883, 6.735], [0.287, 7.644, 1.114]], "O": [[6.937, 6.258, 3.662], [0.039, 2.253, 5.153], [8.011, 9.906, 8.639], [9.881, 4.796, 6.584], [4.904, 10.201, 10.768], [8.444, 7.08, 1.023], [4.924, 10.562, 7.991], [4.812, 5.642, 8.195], [0.485, 5.605, 1.002], [5.793, 0.345, 2.676], [3.058, 3.118, 6.004], [4.963, 8.417, 4.401], [1.588, 5.155, 4.804], [6.333, 7.583, 9.527], [4.214, 0.097, 4.8], [3.605, 7.861, 9.621], [2.24, 10.397, 9.636], [5.34, 2.671, 1.313], [0.958, 7.455, 7.475], [7.719, 4.049, 1.226], [5.268, 7.748, 1.651], [10.406, 8.611, 2.768], [10.135, 5.079, 9.561], [3.142, 5.084, 2.467], [2.028, 5.072, 7.596], [2.832, 10.566, 2.09], [0.242, 2.582, 7.804], [0.012, 8.006, 9.96], [9.73, 5.526, 3.26], [10.55, 0.131, 8.59], [3.641, 8.212, 6.896], [8.055, 3.083, 4.438], [4.66, 2.975, 9.717], [8.522, 1.324, 2.366], [2.313, 7.756, 1.492], [4.184, 5.97, 4.886], [2.11, 10.414, 6.354], [5.484, 2.89, 4.304], [7.45, 4.319, 9.104], [5.484, 2.262, 7.035], [6.343, 7.769, 6.717], [8.695, 7.185, 8.099], [2.146, 8.173, 4.513], [2.793, 5.114, 10.181], [5.363, 5.169, 0.258], [0.101, 3.084, 2.199], [6.793, 4.996, 6.11], [2.321, 2.046, 0.237], [7.105, 1.487, 9.903], [2.955, 2.333, 2.966], [7.769, 9.334, 3.123], [2.818, 1.878, 8.321], [10.255, 9.763, 6.163], [7.352, 10.597, 6.01], [9.868, 2.438, 10.202], [8.241, 9.796, 0.539], [0.03, 0.243, 3.483], [10.679, 0.088, 0.728], [8.941, 7.286, 5.384], [8.278, 2.149, 7.092]], "Sn": [[5.03, 8.571, 8.298], [6.466, 3.319, 10.528], [9.413, 10.378, 2.234]], "Zn": [[9.774, 2.23, 3.631], [0.585, 9.51, 4.562], [10.151, 6.675, 6.897]]}}, "run_times": ["melt and quench on the learned potential PET-MAD-S 1.6 (with VASP's single points, to correct its pressure), 6 runs (100 to 103 atoms): 2,483 to 6,345 s each on 16 vCPUs (AMD EPYC, Intel Xeon).", "r²SCAN+rVV10 relaxation in VASP, 6 runs (100 to 103 atoms): 1,176 to 7,676 s each on 16 vCPUs (AMD EPYC, Intel Xeon).", "r²SCAN response to a field in VASP, 4 runs (102 to 103 atoms): 1,313 to 3,494 s each on 16 vCPUs (AMD EPYC, Intel Xeon).", "r²SCAN+rVV10 force constants in VASP, 4 runs (102 to 103 atoms): 1,508 to 2,729 s each on 16 vCPUs (AMD EPYC, Intel Xeon).", "r²SCAN+rVV10 elastic constants in VASP, 6 runs (100 to 103 atoms): 2,451 to 4,088 s each on 16 vCPUs (AMD EPYC, Intel Xeon).", "HSE06 levels in VASP, 4 runs (102 to 103 atoms): 349 to 561 s each on 16 vCPUs (AMD EPYC, Intel Xeon).", "r²SCAN optical spectrum in VASP, 4 runs (102 to 103 atoms): 1,216 to 2,485 s each on 16 vCPUs (AMD EPYC, Intel Xeon)."]}